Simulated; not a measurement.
{"formula": "Sr3Pt2Sb3", "space_group": "Cmcm", "property": "orbital make-up of the electronic states", "method": {"name": "r²SCAN+rVV10, with Löwdin's projections of the states", "program": "our DFT code", "known_error": "In our tests on 61 crystals, our DFT code and VASP agreed within 0.05 eV on a centre and 1 point on a share nine times in ten, but another choice of orbitals often changes a share by 10 to 60% of itself, and typically moves a centre by 0.1 eV, or by 0.3 for an early metal's d and 0.7 for a metal's p."}, "notes": ["Our DFT code projects the states on free atoms' orbitals, made orthogonal by Löwdin's method, and our own script averages over energy, so counts and shares are approximate.", "A shell's centre is the mean energy of the middle 80% of its filled states, over all its element's atoms, and its marks are the means around their 10% and 90% points. Its count includes its share of the bonds, so a formally empty shell has one too.", "Energies are from the Fermi level, and states are counted down to −12 eV, or −17 for Sb 5s and Sb 5p. A shell may have gaps between its marks, so its centre is a mean and needn't be a level. Weight in a distant band can pull a mark far out, and the centre too.", "Densities of states are of both spins, and are converged to about 5%, except beside narrow peaks and in dips. Those at the Fermi level are averaged over about 0.1 eV, so beside a steep edge they take in its tail.", "The rest of the states lies in shells that aren't named, such as most elements' outer s, or in no orbital, as between the atoms. Most metals' empty p shells aren't projected on, so their neighbours' counts and shares take in part of that weight.", "The empty d shell of Sr is projected on for the shares, and not for the counts.", "The d shell of Sr is wide enough to take in part of the neighbours' states, so its weight at the Fermi level can be too high.", "These states are calculated without spin–orbit coupling, which would split Pt 5d and Sb 5p."], "structure": {"cell": {"a": 4.702, "b": 11.443, "c": 15.728}, "sites": [["Sr", "4c", 0, 0.1287, 0.25], ["Sr", "8f", 0, 0.4132, 0.1104], ["Pt", "8f", 0, 0.3022, 0.6], ["Sb", "4c", 0, 0.8268, 0.25], ["Sb", "8f", 0, 0.1314, 0.0332]], "relaxed_in": "r²SCAN+rVV10", "starting_structure": "a calculated one from the Alexandria database"}, "values": {"filled_shells": {"Pt 5d": {"electrons_per_atom": 9.3, "centre_eV": -3.16, "lower_mark_eV": -4.5, "upper_mark_eV": -1.5}, "Sb 5s": {"electrons_per_atom": 1.7, "centre_eV": -9.63, "lower_mark_eV": -10.9, "upper_mark_eV": -5.2}, "Sb 5p": {"electrons_per_atom": 4.1, "centre_eV": -2.93, "lower_mark_eV": -5.3, "upper_mark_eV": -0.7}}, "states_at_the_fermi_level_per_eV_per_atom": 0.28, "mean_states_per_eV_per_atom_in_ranges_from_the_fermi_level": {"−1.5 to 0 eV": 0.51, "−0.3 to 0 eV": 0.36, "0 to 0.3 eV": 0.24, "0 to 1.5 eV": 0.32}, "shares_at_the_fermi_level_percent": {"Sb 5p": 42, "Sr 4d": 25, "Pt 5d": 23, "Sb 5s": 3, "the rest": 7}, "states_at_the_fermi_level_per_eV_per_atom_of_its_element": {"Sr 4d": 0.18, "Pt 5d": 0.26, "Sb 5s": 0.025, "Sb 5p": 0.31}}, "ground_state": {"method": "r²SCAN+rVV10", "program": "our DFT code", "energy_above_hull_meV_per_atom": 30, "magnetic_order": "none"}, "notes_on_the_results": {"notes": ["Within 1.5 eV of the Fermi level the density of states, per eV and atom and averaged over about 0.1 eV, is highest (0.87) at the lower end of that range. Within 1.5 eV of the Fermi level it is lowest (0.18) at +0.40 eV."]}, "run_times": {"this_property": ["Our DFT code, r²SCAN+rVV10 single point with density of states, 2 runs (16 atoms, 192 k-points, 1,125-point k-mesh for the density of states): 2.5 to 3.4 min each on 16 vCPUs (Intel Xeon).", "Of these, the runs added for the analysis of the shells (methods run: r²SCAN+rVV10) used 40 vCPU-minutes.", "Of these, the runs added for the analysis of the Fermi level (methods run: r²SCAN+rVV10) used 55 vCPU-minutes.", "A calculation may also rest on runs that weren't added for it."]}}